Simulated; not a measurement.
{"formula": "CsBrO4", "space_group": "I4_1/amd", "property": "Bader charges", "method": {"name": "r²SCAN, with Bader's analysis of the density", "program": "our DFT code", "known_error": "In our tests on over 100 crystals, our DFT code's and VASP's mean charges of an element differed by 0.01 e in the median, and by about 0.3 e at most, in perchlorates, where our DFT code's match a calculation with all the electrons."}, "notes": ["A Bader charge is not an oxidation state: in a salt it's usually smaller, and in an alloy it also counts how the atoms share the space.", "Our own script averages the atoms' charges, and gives any maximum of the density on a bond between two like atoms of a non-metal or metalloid to those atoms.", "The remaining notes are on the crystal's structure and ground state.", "The gap in r²SCAN is typically 20 to 30% too narrow, by our tests."], "values": {"mean_charges_e": {"Cs": 0.94, "Br": 2.81, "O": -0.94}, "mean_basin_volumes_Å3": {"Cs": 35.8, "Br": 9.9, "O": 18.6}}, "structure": {"origin_choice": 2, "cell": {"a": 5.74, "c": 14.746}, "sites": [["Cs", "4a", 0, 0.75, 0.125], ["Br", "4b", 0, 0.25, 0.375], ["O", "16h", 0, 0.0172, 0.3126]], "relaxed_in": "r²SCAN", "starting_structure": "a measured one from the Crystallography Open Database"}, "ground_state": {"method": "r²SCAN", "program": "our DFT code", "energy_above_hull_meV_per_atom": 256, "magnetic_order": "none"}, "run_times": {"this_property": ["Our DFT code, r²SCAN single point with Bader charges (12 atoms, 147 k-points): 9 s on 4 vCPUs (AMD EPYC)."]}}